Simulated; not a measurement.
{"formula": "Ti2Ni9Ge", "space_group": "P4/mmm", "property": "electric field gradients and quadrupole couplings", "method": {"name": "r²SCAN", "program": "our DFT code", "known_error": "In our tests on 74 crystals, 83 quadrupole couplings of various elements lay typically 10% from the measured ones, and within 25% four times in five, though small ones can be far off."}, "notes": ["The gradients are for atoms at rest. Vzz is the tensor's principal value of largest size. A coupling is the size of eQVzz/h, for the isotope's tabulated quadrupole moment Q (Stone, IAEA, INDC(NDS)-0833, 2021). A site's number counts its element's sites in the structure's order.", "The gradient at Ni1, Ni2, Ni3 and Ni4 is less sure than the known error says. In our repeats of gradients over 0.3 × 10²¹ V/m² that passed our other checks, our DFT code's and VASP's sizes differed by over a quarter at 17 of 48 sites of Ni and 12 of 44 of Ir, against 4% of all others."], "caution": "Some of these results are doubtful; see the notes after them.", "structure": {"cell": {"a": 3.563, "c": 10.64}, "sites": [["Ti", "2g", 0, 0, 0.3322], ["Ni", "1c", 0.5, 0.5, 0], ["Ni", "2e", 0, 0.5, 0.5], ["Ni", "2h", 0.5, 0.5, 0.3312], ["Ni", "4i", 0, 0.5, 0.1645], ["Ge", "1a", 0, 0, 0]], "relaxed_in": "r²SCAN", "starting_structure": "a calculated one from the Alexandria database"}, "values": {"sites": {"Ti": {"Vzz_1e21_V_per_m2": 0.41, "asymmetry": 0.0, "Vzz_axis": "along c", "isotope": "49Ti", "quadrupole_coupling_size_MHz": 2.46, "highest_NQR_line_MHz": 0.526}, "Ni1": {"Vzz_1e21_V_per_m2": -4.68, "asymmetry": 0.0, "isotope": "61Ni", "quadrupole_coupling_size_MHz": 18.3, "highest_NQR_line_MHz": 9.17}, "Ni2": {"Vzz_1e21_V_per_m2": -3.54, "asymmetry": 0.19, "isotope": "61Ni", "quadrupole_coupling_size_MHz": 13.9, "highest_NQR_line_MHz": 6.97}, "Ni3": {"Vzz_1e21_V_per_m2": -3.98, "asymmetry": 0.0, "isotope": "61Ni", "quadrupole_coupling_size_MHz": 15.6, "highest_NQR_line_MHz": 7.8}, "Ni4": {"Vzz_1e21_V_per_m2": -4.41, "asymmetry": 0.28, "isotope": "61Ni", "quadrupole_coupling_size_MHz": 17.3, "highest_NQR_line_MHz": 8.75}, "Ge": {"Vzz_1e21_V_per_m2": 0.64, "asymmetry": 0.0, "isotope": "73Ge", "quadrupole_coupling_size_MHz": 3.02, "highest_NQR_line_MHz": 0.504}}}, "ground_state": {"method": "r²SCAN", "program": "our DFT code", "energy_above_hull_meV_per_atom": 2, "magnetic_order": "none"}, "notes_on_the_results": {"notes": ["At Ni1, Ni2, Ni3, Ni4 and Ge, a coarser mesh of k-points may change the gradient by up to a quarter, or by 0.04 × 10²¹ V/m² where it is small."]}, "run_times": {"this_property": ["Our DFT code, r²SCAN single point with electric field gradients (12 atoms, 1,296 k-points): 19 s on 16 vCPUs (AMD EPYC).", "Our DFT code, r²SCAN single point with electric field gradients (12 atoms, 726 k-points): 49 s on 4 vCPUs (AMD EPYC).", "Together these used 8.3 vCPU-minutes."]}}